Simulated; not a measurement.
{"formula": "Zn2FeRh3O8", "space_group": "R-3m", "property": "magnetocrystalline anisotropy and orbital moments", "method": {"name": "r²SCAN with spin–orbit coupling, in the projected form, by second variation", "program": "dft", "known_error": "On insulators with first-row d³ or high-spin d⁵ ions in our tests, it missed the measured anisotropy by up to 0.35 meV per magnetic atom. On eight of those in the DFT code, second variation missed by up to 0.13 meV, which was half of that crystal's measured value, and gave the wrong sign for one with a tiny anisotropy. r²SCAN has no unique form for spins that can tilt. On 60 random magnets with small cells, in the DFT code but with older PAW data and coarser k-meshes, the spin–orbit part in its multicollinear form, which we trust less, differed from the projected form's by a median of 21%, and had the other sign for 6. In the projected form, second variation came within 10% of self-consistent runs for 56 of the 58 of those that had both."}, "notes": ["These values belong to the calculated collinear order, which may well not be the real one, and another order would have others.", "The anisotropy is for 0 K, and includes the dipolar energy. We haven't tested the orbital moments against measurements.", "An element's sites are numbered as they come in the structure.", "The remaining notes are on the crystal's structure and ground state.", "In our tests on oxides, the gap in r²SCAN with a U missed measured ones by 0.5 eV on average, and was about as often too wide as too narrow.", "r²SCAN+U can choose the wrong magnetic order, or give one to a crystal that really has none."], "structure": {"cell": {"a": 6.07, "c": 14.383}, "sites": [["Zn", "6c", 0, 0, 0.3792], ["Fe", "3a", 0, 0, 0], ["Rh", "9d", 0.5, 0, 0.5], ["O", "6c", 0, 0, 0.24], ["O", "18h", 0.1539, 0.8461, 0.0856]], "relaxed_in": "r²SCAN+U (U = 2.5 eV on Fe)", "starting_structure": "a guess, made by putting other elements into another crystal's structure, and relaxing or resizing it with learned potentials"}, "values": {"anisotropy_constant_MJ_per_m3": 0.31, "anisotropy_energy_meV_per_magnetic_atom": 0.3, "easy_axis": "[−0.10 0.10 1]", "hard_axis": "[−1 1 −0.05]", "direction_is_clear_of_the_known_error": false, "orbital_moments_μB": {"spins along [−0.10 0.10 1]": {"Fe": 0.025, "Rh": -0.004}, "spins along [110]": {"Fe": 0.015, "Rh": 0.011}}}, "ground_state": {"method": "r²SCAN+U", "program": "dft", "energy_above_hull_meV_per_atom": 0, "magnetic_order": "antiferromagnetic"}, "notes_on_the_results": {"notes": ["In the calculated order, spins are opposed in 2/3 of the Fe–Fe pairs at 5.94 Å and in 2/3 at 6.07 Å. The real crystal's pattern can be another.", "Spin–orbit coupling is added to the collinear state by second variation. In r²SCAN the spin moments within atomic spheres are Fe ±3.92; Rh ±0.03 and 0.00; O2 ±0.10 μB. This calculation leaves out the U, so its moments and gap differ from the ground state's. Without spin–orbit coupling, and on a rough k-mesh, the gap is about 0.9 eV.", "The easiest direction comes out as [−0.10 0.10 1]. Spins along [110] cost 0.297 meV per magnetic atom more, and along [−1 1 −0.05], the hardest, 0.323. The barrier between the first two is K = 0.311 MJ/m³. In our tests on insulators semilocal functionals have missed by as much as this K, so which direction is easiest is in some doubt. The order has less symmetry than the crystal, and this is for the domain whose spins are reversed by the shortest step along [211] and kept by that along [1 −1 −1].", "In meV per magnetic atom, the energy along [110] less that along [−0.10 0.10 1] is made of +0.297 from spin–orbit coupling in second variation and −0.001 from the dipolar fields between the atoms (without a sample's shape). Half the change in each element's spin–orbit energy is Zn +0.006, Fe +0.176, Rh +0.137, O −0.005. That splits what two elements cause together equally between them, and would add up to the first part if second order were exact.", "Orbital moments are means over a site's atoms, projected on orthogonalised (Löwdin) atomic orbitals, in second variation, and positive where parallel to the atom's spin.", "The dipolar part is summed over the spin density of the run without spin–orbit coupling. It leaves out each atom's field on itself, taking an atom to be all the points that lie nearest to it.", "In its projected form, r²SCAN sees the spin density only along the direction that is being tested, so a tilt of the spins away from that direction has no exchange field.", "The finest k-mesh has 480 points, with a smearing of 0.05 eV. The directions are compared by their free energies at that smearing. The PAW data and the cutoff, of 594 eV, are the defaults of the DFT code."]}, "run_times": {"this_property": ["r²SCAN single point, 2 runs (28 atoms, spin-polarised): 30 s (36 k-points) and 38 s (60 k-points) on 8 vCPUs (Intel Xeon).", "NumPy and SciPy, dipolar sum over the spin density: 17 s on 8 vCPUs (Intel Xeon).", "r²SCAN single point with force-theorem magnetic anisotropy, continued from the converged state (28 atoms, 60 k-points, 480-point k-mesh for the non-self-consistent bands, spin-polarised): 6.0 min on 8 vCPUs (Intel Xeon).", "Together these used 59 vCPU-minutes."]}}